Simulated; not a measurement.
{"formula": "ScPd9Ga2", "space_group": "P4/mmm", "property": "optical response and colour of a metal", "method": {"name": "r²SCAN", "program": "dft", "known_error": "In our tests on 21 metals, its reflectance near 633 nm missed the measured one by 4 percentage points in the median, but by 19 to 28 in copper, TiN and AuAl₂, and in an earlier test by 38 in VN."}, "notes": ["The spectrum is that of independent particles, without local fields or spin–orbit coupling. The free electrons' damping isn't calculated, but taken as 0.1 eV. The transitions between bands are smeared by 0.1 eV, and their lifetimes, which would smooth peaks and dips, are left out.", "A reflectance is a flat surface's at normal incidence, and the colour is that of its mirror reflection in daylight. They and ε are means over polarisations. The film is free-standing and has that mean ε, and the sunlight is AM1.5G. The sphere is far smaller than the wavelength, and a value for a range is a mean over photon energy. The dip is the lowest clear local minimum from 390 to 750 nm, and its place is only rough.", "The lowest plasmon is taken as the first energy at which ε₁ rises through zero with an ε₂ under 2, or under 5 if that zero is sharp."], "values": {"unscreened_plasma_energy_of_free_electrons_eV": 3.87, "least_unscreened_plasma_energy_over_polarisations_eV": 3.23, "polarisation_of_plasmon_and_onset": "across c", "lowest_plasmon_eV": null, "interband_onset_eV": null, "reflectance_percent": {"450 nm": 66, "550 nm": 60, "633 nm": 55, "650 nm": 55}, "permittivity_at_633_nm": {"ε1": 4.2, "ε2": 26}, "dip_in_reflectance": {"wavelength_nm": 650, "reflectance_percent": 55}, "interband_ε2": {"0.5 eV": 56, "0.75 eV": 46, "1 eV": 40, "1.25 eV": 31, "1.5 eV": 25, "2 eV": 26, "3 eV": 13, "5 eV": 6.2}, "colour_CIELAB": {"L*": 82, "a*": -2, "b*": -5, "C*": 5}, "sunlight_absorbed_by_an_opaque_piece_percent": 39, "daylight_through_a_10_nm_film_percent": 15, "width_of_hyperbolic_range_eV": 0.0, "absorption_of_a_small_sphere_in_water_um2_per_um3": {"400 to 700 nm": 12, "700 to 1350 nm": 4.6}, "mean_interband_ε2_from_800_to_2500_nm": 39}, "structure": {"cell": {"a": 3.937, "c": 11.619}, "sites": [["Sc", "1a", 0, 0, 0], ["Pd", "1c", 0.5, 0.5, 0], ["Pd", "2e", 0, 0.5, 0.5], ["Pd", "2h", 0.5, 0.5, 0.3355], ["Pd", "4i", 0, 0.5, 0.1731], ["Ga", "2g", 0, 0, 0.339]], "relaxed_in": "r²SCAN", "starting_structure": "a calculated one from the Alexandria database"}, "ground_state": {"method": "r²SCAN", "program": "dft", "energy_above_hull_meV_per_atom": 33, "magnetic_order": "none"}, "notes_on_the_results": {"notes": ["The free electrons' plasma energy is 3.87 eV (4.2 across c and 3.2 along c). The plasmon is given for light polarised across c, where the crystal conducts best. That polarisation's ε₁ first rises through zero at 1.18 eV, but with an ε₂ of 30 that is too damped to count as a plasmon. That polarisation has no plasmon up to 24 eV.", "For light polarised across c, the ε₂ of the transitions between bands is already over 1 at 0.3 eV, the lowest energy that is looked at, so no onset is given.", "The absorption of a small sphere of it in water has no strong, clear peak between 0.5 and 5 eV, but rises to 84 μm² per μm³ by 5 eV. The sphere's plasmon needs ε₁ near −3.5 and a small ε₂.", "From 1.19 eV to 1.61 eV, ε₁ is negative for one polarisation and positive for another, and that is the widest of several such stretches. But to count as hyperbolic it has to be larger in size than ε₂ in both, and no such range is 0.05 eV wide. Within that stretch it comes nearest at 1.44 eV, where ε is 5.9 + 26i across c and −5.8 + 26i along c."]}, "run_times": {"this_property": ["r²SCAN single point with independent-particle optics (12 atoms, 324 k-points, 162-point k-mesh for the optics, 206 bands, k·p interpolation between the k-points): 2.3 min on 4 vCPUs (AMD EPYC)."]}}